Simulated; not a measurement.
{"formula": "Cs2HgCl2F2", "space_group": "I4/mmm", "property": "band gap", "method": {"name": "HSE06, without phonons or spin–orbit coupling, but for the values that name the coupling", "program": "dft", "known_error": "In our tests on 150 semiconductors to which it gave 1 to 4 eV, HSE06 missed the measured gap by 0.3 eV on average, and was up to about 1 eV too narrow in ionic ones."}, "notes": ["The change that spin–orbit coupling makes to the gap is from HSE06 made self-consistent with it.", "In our tests on 16 gaps under 4 eV, HSE06 with the coupling was 0.2 eV narrower than measured on average, and it can be 1 eV narrower in an ionic crystal.", "Coordinates of k are in the reciprocal axes of the conventional cell."], "values": {"band_gap_eV": 3.7, "gap_type": "indirect", "valence_top_at": "zone-boundary point k = (0.5, 0.5, 0.5)", "conduction_bottom_at": "Γ", "least_direct_gap_eV": 4.76, "least_direct_gap_at": "Γ", "band_gap_with_spin_orbit_eV": 3.65, "least_direct_gap_with_spin_orbit_eV": 4.67}, "structure": {"cell": {"a": 4.865, "c": 15.812}, "sites": [["Cs", "4e", 0, 0, 0.3784], ["Hg", "2a", 0, 0, 0], ["Cl", "4e", 0, 0, 0.1578], ["F", "4c", 0, 0.5, 0]], "relaxed_in": "r²SCAN+rVV10", "starting_structure": "a calculated one, made by putting other elements into a structure from the Materials Project or the Crystallography Open Database and relaxing it with the learned potential PET-OMat"}, "ground_state": {"method": "r²SCAN+rVV10", "program": "dft", "energy_above_hull_meV_per_atom": 0, "band_gap_eV": 2.72, "band_gap_with_spin_orbit_eV": 2.66, "magnetic_order": "none"}, "run_times": {"this_property": ["HSE06 single point with band energies, 2 runs (7 atoms): 10 s (32 k-points, bands at 1 k-point) and 16 s (75 k-points, bands at 4 k-points) on 16 vCPUs (Intel Xeon).", "HSE06+SOC single point with band energies (7 atoms, 32 k-points, bands at 1 k-point): 69 s on 16 vCPUs (Intel Xeon).", "Together these used 25 vCPU-minutes."]}}